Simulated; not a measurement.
{"formula": "Tb5C2Br9", "space_group": "P2_1/c", "property": "orbital make-up of the electronic states", "method": {"name": "r²SCAN+rVV10, with Löwdin's projections of the states", "program": "our DFT code", "known_error": "In our tests on 61 crystals, our DFT code and VASP agreed within 0.05 eV on a centre and 1 point on a share nine times in ten, but another choice of orbitals often changes a share by 10 to 60% of itself, and typically moves a centre by 0.1 eV, or by 0.3 for an early metal's d and 0.7 for a metal's p."}, "notes": ["Our DFT code projects the states on free atoms' orbitals, made orthogonal by Löwdin's method, and our own script averages over energy, so counts and shares are approximate.", "A shell's centre is the mean energy of the middle 80% of its filled states, over all its element's atoms, and its marks are the means around their 10% and 90% points. Its count includes its share of the bonds, so a formally empty shell has one too.", "Energies are from the valence-band top, and states are counted down to −17 eV. A shell may have gaps between its marks, so its centre is a mean and needn't be a level. Weight in a distant band can pull a mark far out, and the centre too.", "The shares of the highest filled and the lowest empty state are means over any states that are degenerate with them. Those within 0.3 eV can differ, since a flatter band nearby can outweigh that state.", "The rest of the states lies in shells that aren't named, such as most elements' outer s, or in no orbital, as between the atoms. Most metals' empty p shells aren't projected on, so their neighbours' counts and shares take in part of that weight.", "The d shell of Tb is wide enough to take in part of the neighbours' states, so its weight in the filled states can be too high.", "These states are calculated without spin–orbit coupling, which would split Br 4p.", "The remaining notes are on the crystal's structure and ground state.", "Tb is calculated as trivalent, with its 4f electrons held in the core, so their moment and levels are left out. Its PAW file is pslibrary's, regenerated with an added f projector that was set by agreement with VASP."], "caution": "The crystal's structure or ground state is in some doubt; see the notes after the results.", "structure": {"cell": {"a": 9.726, "b": 16.346, "c": 13.259, "beta": 120.89}, "sites": [["Tb", "4e", 0.0018, 0.0552, 0.237], ["Tb", "4e", 0.0105, 0.1642, 0.7235], ["Tb", "4e", 0.1653, 0.5443, 0.0372], ["Tb", "4e", 0.2246, 0.1855, 0.5554], ["Tb", "4e", 0.367, 0.0569, 0.8145], ["C", "4e", 0.072, 0.031, 0.6703], ["C", "4e", 0.1314, 0.0882, 0.6205], ["Br", "4e", 0.0849, 0.6965, 0.1682], ["Br", "4e", 0.0951, 0.5704, 0.6476], ["Br", "4e", 0.1054, 0.1915, 0.1419], ["Br", "4e", 0.2905, 0.6782, 0.9678], ["Br", "4e", 0.311, 0.1829, 0.9405], ["Br", "4e", 0.3142, 0.065, 0.4435], ["Br", "4e", 0.3148, 0.5594, 0.4601], ["Br", "4e", 0.479, 0.5679, 0.2398], ["Br", "4e", 0.4792, 0.6811, 0.7439]], "relaxed_in": "r²SCAN+rVV10", "starting_structure": "a measured one from the Crystallography Open Database"}, "values": {"filled_shells": {"Tb 5d": {"electrons_per_atom": 1.9, "centre_eV": null, "lower_mark_eV": null, "upper_mark_eV": -0.3}, "C 2p": {"electrons_per_atom": 3.2, "centre_eV": null, "lower_mark_eV": null, "upper_mark_eV": -0.3}, "Br 4p": {"electrons_per_atom": 5.3, "centre_eV": -3.68, "lower_mark_eV": -4.9, "upper_mark_eV": -2.6}}, "shares_within_0.3_eV_of_the_valence_band_top_percent": {"Tb 5d": 54, "C 2p": 36, "Br 4p": 7, "the rest": 2}, "shares_within_0.3_eV_of_the_conduction_band_bottom_percent": {"Tb 5d": 90, "Br 4p": 4, "C 2p": 3, "the rest": 3}, "shares_of_the_highest_filled_state_percent": {"Tb 5d": 52, "C 2p": 38, "Br 4p": 7, "the rest": 3}, "shares_of_the_lowest_empty_state_percent": {"Tb 5d": 90, "Br 4p": 4, "C 2p": 3, "the rest": 3}}, "ground_state": {"method": "r²SCAN+rVV10", "program": "our DFT code", "energy_above_hull_meV_per_atom": 0, "magnetic_order_without_4f_moments": "none"}, "notes_on_the_results": {"notes": ["Part of Tb 5d lies far down, among the s bands, which pull its lower mark down to −12.1 eV, and can pull its centre too, which comes out at −3.81 eV, so neither is given as a value.", "Part of C 2p lies far down, among the s bands, which pull its lower mark down to −8.0 eV, and can pull its centre too, which comes out at −3.33 eV, so neither is given as a value.", "The remaining notes are on the crystal's structure and ground state.", "At its size, the gap in r²SCAN+rVV10 is typically 20 to 40% too narrow, by our tests, and can be under half the real one."]}, "run_times": {"this_property": ["Our DFT code, r²SCAN+rVV10 single point with density of states (64 atoms, 3×3×3 k-mesh, 120-point k-mesh for the density of states): 21 min on 16 vCPUs (Intel Xeon)."]}}